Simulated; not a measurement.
{"formula": "Ta6NbMo5", "space_group": "Cmmm", "property": "electric field gradients and quadrupole couplings", "method": {"name": "r²SCAN", "program": "dft", "known_error": "In our tests on 74 crystals, 83 quadrupole couplings of various elements lay typically 10% from the measured ones, and within 25% four times in five, though small ones can be far off."}, "notes": ["Spin–orbit coupling is left out, which can move the gradients at and beside Ta. In our tests it moved some heavy elements' by next to nothing, and Bi's in Bi₂Se₃ by over half."], "caution": "Some of these results are doubtful; see the notes after them.", "values": {"sites": null}, "structure": {"cell": {"a": 4.571, "b": 13.66, "c": 6.474}, "sites": [["Ta", "4k", 0, 0, 0.2539], ["Ta", "8n", 0, 0.3313, 0.2525], ["Nb", "2b", 0.5, 0, 0], ["Mo", "2c", 0.5, 0, 0.5], ["Mo", "4i", 0, 0.1658, 0], ["Mo", "4j", 0, 0.167, 0.5]], "relaxed_in": "r²SCAN", "starting_structure": "a calculated one from the Alexandria database"}, "ground_state": {"method": "r²SCAN", "program": "dft", "energy_above_hull_meV_per_atom": 17, "magnetic_order": "none"}, "notes_on_the_results": {"notes": ["The gradients are for atoms at rest. Vzz is the tensor's principal value of largest size, in 10²¹ V/m², and η its asymmetry. C_Q is the size of eQVzz/h, for ⁹³Nb, which has spin 9/2 and Q = −320 mb (Stone, IAEA, INDC(NDS)-0833, 2021). A site's number counts its element's sites in the structure's order. None is given as a value, since a gradient at Nb didn't settle.", "The gradient at Nb didn't settle, since its Vzz of about +0.73 changes by 0.50 on a coarser mesh of k-points.", "Vzz at other sites: Ta1 +4.42, Ta2 +2.94, Mo1 −0.68, Mo2 +0.39, Mo3 −0.19. Vzz at Mo is unsure, since it changes much with the k-points.", "At another element's site that isn't called unsure, a coarser mesh of k-points may change the gradient by up to a quarter, or by 0.04 × 10²¹ V/m² where it is small."]}, "run_times": {"this_property": ["r²SCAN single point with electric field gradients (12 atoms, 900 k-points): 16 s on 16 vCPUs (AMD EPYC).", "r²SCAN single point with electric field gradients (12 atoms, 432 k-points): 37 s on 4 vCPUs (AMD EPYC).", "Together these used 6.7 vCPU-minutes."]}}